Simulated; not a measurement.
{"formula": "Rb4KPu3O12", "space_group": "Im-3m", "property": "band gap", "method": {"name": "HSE06, without phonons or spin–orbit coupling", "program": "dft", "known_error": "We have no test on such magnets, and in our tests on four magnetic dioxides of actinides HSE06 missed the measured gap by 0.3 eV on average."}, "notes": ["The least direct gap is taken within one spin.", "HSE06's band edges were sought on its k-mesh, at points where the ground state's bands lie at or near their edges, and where its own levels pointed to a narrower gap. So a place that symmetry doesn't fix is usually taken from those bands, and is only rough.", "HSE06 with spin–orbit coupling isn't set up here for magnets.", "Spin–orbit coupling, which is left out, splits a partly filled f shell, and may change this gap markedly.", "Coordinates of k are in the reciprocal axes of the conventional cell.", "The remaining notes are on the crystal's structure and ground state.", "A partly filled 5f shell has several states in r²SCAN, and a calculation can end in one that is up to 0.1 eV per atom above the lowest, with another gap and another ranking of the magnetic orders.", "r²SCAN puts the filled 5f levels of plutonium too high and the empty ones too low, so the real gap may be much wider than r²SCAN's, as it was by 1.5 to 2 eV in our tests of three dioxides.", "The ground state's two gaps alone don't show whether spin–orbit coupling has inverted the bands.", "r²SCAN can choose the wrong magnetic order, or give one to a crystal that really has none."], "caution": "The crystal's structure or ground state is in some doubt; see the notes after the results.", "structure": {"cell": {"a": 8.742}, "sites": [["Rb", "8c", 0.25, 0.25, 0.25], ["K", "2a", 0, 0, 0], ["Pu", "6b", 0, 0.5, 0.5], ["O", "12d", 0.25, 0, 0.5], ["O", "12e", 0.2907, 0, 0]], "relaxed_in": "r²SCAN", "starting_structure": "a calculated one from the Alexandria database"}, "values": {"band_gap_eV": 2.22, "gap_type": "indirect", "valence_top_at": "P", "conduction_bottom_at": "Γ", "least_direct_gap_eV": 2.49, "least_direct_gap_at": "near k = (0.33, 0.33, 0)", "band_gap_with_spin_orbit_eV": null}, "ground_state": {"method": "r²SCAN", "program": "dft", "energy_above_hull_meV_per_atom": 0, "band_gap_eV": 0.35, "band_gap_with_spin_orbit_eV": 0.2, "magnetic_order": "ferrimagnetic"}, "notes_on_the_results": {"notes": ["Both edges belong to the majority spin.", "The remaining notes are on the crystal's structure and ground state.", "The ground state's moments on plutonium are the spins alone, without the orbital moments that spin–orbit coupling brings. The real moments on plutonium, and their order, may be quite different, or they may vanish.", "A distortion to a lower symmetry shifts atoms by up to 0.08 Å, which is averaged out in the structure that is given."]}, "run_times": {"this_property": ["HSE06 single point with band energies, 3 runs (20 atoms, 3×3×3 k-mesh, spin-polarised): from 2.0 min (bands at 1 k-point) to 4.5 min (bands at 5 k-points) on 16 vCPUs, summing to 9.4 min.", "PBEsol+U single point, 2 runs (20 atoms, 2×2×2 k-mesh, spin-polarised): 18 to 24 s each on 4 vCPUs (Intel Xeon).", "PBEsol+U search for the lowest filling of the orbitals (20 atoms, 2×2×2 k-mesh, spin-polarised, light settings): 1.7 min on 4 vCPUs (Intel Xeon).", "Together these used 2.7 vCPU-hours."]}}